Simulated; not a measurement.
{"formula": "Co2Ge3S3", "space_group": "R-3", "property": "orbital make-up of the electronic states", "method": {"name": "r²SCAN, with Löwdin's projections of the states", "program": "our DFT code", "known_error": "In our tests on 61 crystals, our DFT code and VASP agreed within 0.05 eV on a centre and 1 point on a share nine times in ten, but another choice of orbitals often changes a share by 10 to 60% of itself, and typically moves a centre by 0.1 eV, or by 0.3 for an early metal's d and 0.7 for a metal's p."}, "notes": ["Our DFT code projects the states on free atoms' orbitals, made orthogonal by Löwdin's method, and our own script averages over energy, so counts and shares are approximate.", "A shell's centre is the mean energy of the middle 80% of its filled states, over all its element's atoms, and its marks are the means around their 10% and 90% points. Its count includes its share of the bonds, so a formally empty shell has one too.", "Energies are from the valence-band top, and states are counted down to −12 eV, or −17 for Ge 4s, Ge 4p and S 3p. A shell may have gaps between its marks, so its centre is a mean and needn't be a level. Weight in a distant band can pull a mark far out, and the centre too.", "The shares of the highest filled and the lowest empty state are means over any states that are degenerate with them. Those within 0.3 eV can differ, since a flatter band nearby can outweigh that state.", "The rest of the states lies in shells that aren't named, such as most elements' outer s, or in no orbital, as between the atoms. Most metals' empty p shells aren't projected on, so their neighbours' counts and shares take in part of that weight."], "values": {"filled_shells": {"Co 3d": {"electrons_per_atom": 7.9, "centre_eV": -2.06, "lower_mark_eV": -4.5, "upper_mark_eV": -1.1}, "Ge 4s": {"electrons_per_atom": 1.6, "centre_eV": -8.36, "lower_mark_eV": -11.9, "upper_mark_eV": -3.6}, "Ge 4p": {"electrons_per_atom": 2.4, "centre_eV": null, "lower_mark_eV": null, "upper_mark_eV": -1.3}, "S 3p": {"electrons_per_atom": 4.4, "centre_eV": -4.55, "lower_mark_eV": -8.0, "upper_mark_eV": -1.7}}, "shares_within_0.3_eV_of_the_valence_band_top_percent": {"S 3p": 38, "Co 3d": 28, "Ge 4p": 26, "Ge 4s": 1, "the rest": 7}, "shares_within_0.3_eV_of_the_conduction_band_bottom_percent": {"Co 3d": 51, "S 3p": 16, "Ge 4p": 14, "Ge 4s": 11, "the rest": 9}, "shares_of_the_highest_filled_state_percent": {"S 3p": 44, "Co 3d": 27, "Ge 4p": 22, "the rest": 6}, "shares_of_the_lowest_empty_state_percent": {"Co 3d": 56, "S 3p": 14, "Ge 4p": 11, "Ge 4s": 11, "the rest": 9}}, "structure": {"cell": {"a": 11.304, "c": 13.877}, "sites": [["Co", "6c", 0, 0, 0.2447], ["Co", "18f", 0.0004, 0.4981, 0.7563], ["Ge", "18f", 0.0109, 0.8376, 0.3396], ["Ge", "18f", 0.0602, 0.4557, 0.6057], ["S", "18f", 0.0189, 0.8381, 0.8345], ["S", "18f", 0.0538, 0.4529, 0.1002]], "relaxed_in": "r²SCAN", "starting_structure": "a calculated one from the Materials Project"}, "ground_state": {"method": "r²SCAN", "program": "our DFT code", "energy_above_hull_meV_per_atom": 0, "magnetic_order": "none"}, "notes_on_the_results": {"notes": ["Part of Ge 4p lies far down, among the s bands, which pull its lower mark down to −11.5 eV, and can pull its centre too, which comes out at −4.14 eV, so neither is given as a value.", "The remaining notes are on the crystal's structure and ground state.", "At its size, the gap in r²SCAN is typically 20 to 40% too narrow, by our tests, and can be under half the real one."]}, "run_times": {"this_property": ["Our DFT code, r²SCAN single point with density of states (32 atoms, 4×4×4 k-mesh, 7×7×7 k-mesh for the density of states): 60 s on 16 vCPUs (AMD EPYC)."]}}